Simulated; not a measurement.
{"formula": "CeEuAgTe3", "space_group": "Cmcm", "property": "electric field gradients and quadrupole couplings", "method": {"name": "r²SCAN+rVV10", "program": "dft", "known_error": "In our tests on 74 crystals, none a known magnet or with a U, 83 quadrupole couplings lay typically 10% from the measured ones, but small ones can be far off, and in four salts with nearly degenerate d orbitals Fe's Mössbauer splittings were mostly 1.6 to 3 times too large."}, "notes": ["The gradients are for atoms at rest. Vzz is the tensor's principal value of largest size. A coupling is the size of eQVzz/h, for the isotope's tabulated quadrupole moment Q (Stone, IAEA, INDC(NDS)-0833, 2021). A site's number counts its element's sites in the structure's order.", "Spin–orbit coupling is left out, which can move the gradients at and beside Ce, Eu and Te. In our tests it moved some heavy elements' by next to nothing, and Bi's in Bi₂Se₃ by over half.", "We haven't compared a gradient at Eu with measurement, so the known error doesn't cover it.", "The gradients are those of the magnetic state, whose order, uneven filling of the orbitals or slight distortion can give a site a gradient or an asymmetry that the structure's symmetry forbids. Where it makes a site's atoms differ, the largest is given. An NQR line leaves out the hyperfine field of that order, which would split it.", "The remaining notes are on the crystal's structure and ground state.", "r²SCAN leaves the 4f electron of trivalent Ce at the Fermi level, which can make an insulator a metal. A partly filled 4f shell has several states in r²SCAN, and a calculation can end in one that is up to 0.1 eV per atom above the lowest. r²SCAN can make the volume of a compound of divalent Eu 5% too small.", "r²SCAN puts europium's filled 4f states too high, so the real gap may be much wider than r²SCAN's.", "The ground state's two gaps alone don't show whether spin–orbit coupling has inverted the bands.", "With spin–orbit coupling a gap in r²SCAN+rVV10 is usually too narrow, unless the bands are inverted, so it needn't be nearer the real one than the gap without.", "r²SCAN+rVV10 can choose the wrong magnetic order, or give one to a crystal that really has none."], "caution": "The crystal's structure or ground state is in some doubt; see the notes after the results.", "structure": {"cell": {"a": 4.45, "b": 14.597, "c": 11.62}, "sites": [["Ag", "4c", 0, 0.4752, 0.25], ["Ce", "4a", 0, 0, 0], ["Eu", "4c", 0, 0.7594, 0.25], ["Te", "4c", 0, 0.0937, 0.25], ["Te", "8f", 0, 0.3521, 0.0664]], "relaxed_in": "r²SCAN+rVV10", "starting_structure": "a calculated one from the Open Quantum Materials Database"}, "values": {"sites": {"Ag": {"Vzz_1e21_V_per_m2": 2.12, "asymmetry": 0.53}, "Ce": {"Vzz_1e21_V_per_m2": null}, "Eu": {"Vzz_1e21_V_per_m2": -6.17, "asymmetry": 0.05, "Vzz_axis": "along a", "isotope": "151Eu", "quadrupole_coupling_size_MHz": 135, "highest_NQR_line_MHz": 40.4}, "Te1": {"Vzz_1e21_V_per_m2": -14.6, "asymmetry": 0.35}, "Te2": {"Vzz_1e21_V_per_m2": 16.5, "asymmetry": 0.05}}}, "ground_state": {"method": "r²SCAN+rVV10", "program": "dft", "energy_above_hull_meV_per_atom": 10, "magnetic_order": "ferromagnetic", "kind_of_order_is_decided_in_this_method": false}, "notes_on_the_results": {"notes": ["In 10²¹ V/m², Vzz comes out as +1.53 (asymmetry 0.46) at Ce. That isn't given as a value, since the f shell may be partly filled, and this calculation can't be relied on for which of its orbitals are filled.", "The remaining notes are on the crystal's structure and ground state.", "The magnetic order is undecided, since the states that were compared may fill their orbitals differently."]}, "run_times": {"this_property": ["r²SCAN+rVV10 single point with electric field gradients (12 atoms, 120 k-points, spin-polarised): 1.8 min on 16 vCPUs (Intel Xeon)."]}}